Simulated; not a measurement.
{"series": "Core levels of the products of the adsorption of the metal carbonyls on bare NiSi(010), in the setting Pnma, whose b is the shortest axis", "what_changes": "the metal", "about": "These values are gathered from the members' own records, and the series may have further members that aren't given here. A pair of members is compared in the methods that have both. The methods disagree on it if two put it in opposite orders, each by more than any stated margin, and it's otherwise too close to tell if one is within that margin. Signs are counted likewise. A percentage is null where the mean size is within the margin. Agreement between methods doesn't show that they're right.", "quantities": [{"quantity": "shift of the named atom's line from the free molecule's, in eV", "methods_and_checks": ["Plane-wave PAW DFT in VASP 6.6.1, as the difference of total energies with and without a core hole, corrected on a surface for the hole's periodic images. Each functional takes the same structure, which r²SCAN+rVV10 in our DFT code relaxed, mostly from a learned potential's proposal. Each element's binding energies are tied to one measured line, so the functionals' agreement on their size shows little, and it's their changes between members that test them. The runs have a frozen core, and on our test molecules r²SCAN's 2p shifts of Al, Si, P and S were on average 6 to 7% larger than all-electron PySCF's, by up to 0.6 eV, and some metals' were off by as large a share or more. A small shift whose initial- and final-state parts nearly cancel can be off by a larger one. A member with unlike atoms of an element gives the sort that its note names. Unless the quantity names an element, that atom can be of another element from one member to the next, as the one that binds comes first. Outside metals each face has its own zero, its vacuum level, so a change of binding energy between faces includes that of their potentials, and spectra wouldn't show it as it stands. Members can differ in their site and coverage, and their own records have the known errors."], "members": [{"member": "Cr(CO)6", "note": "2p3/2 of Cr in C5CrO5, bonded to 5 C, and to Si and Ni of the surface; counted from free Cr(CO)6's Cr bonded to 6 C; its sort is unchecked against measurements", "r²SCAN": -2.35, "RPBE": -2.43, "PBEsol": -2.39}, {"member": "Ni(CO)4", "note": "2p3/2 of Ni in C3NiO3, bonded to 3 C, and to Si and 2 Ni of the surface; counted from free Ni(CO)4's Ni bonded to 4 C; its sort is unchecked against measurements", "r²SCAN": -2.91, "RPBE": -2.95, "PBEsol": -2.9}, {"member": "Mo(CO)6", "note": "", "r²SCAN": -2.01, "RPBE": -2.05, "PBEsol": -2.0}], "agreement": {"margin": 0.1, "all methods": {"on_each_member's_sign": {"agree": 3, "disagree": 0}, "on_each_pair's_order": {"agree": 3, "disagree": 0}}, "RPBE against r²SCAN": {"on_each_member's_sign": {"agree": 3, "disagree": 0}, "on_each_pair's_order": {"agree": 3, "disagree": 0}, "mean_difference": -0.0533, "mean_absolute_difference_as_percent_of_the_mean_size": 2.2, "mean_absolute_difference_in_changes_between_members_as_percent_of_their_mean_size": 4.4}, "PBEsol against r²SCAN": {"on_each_member's_sign": {"agree": 3, "disagree": 0}, "on_each_pair's_order": {"agree": 3, "disagree": 0}, "mean_difference": -0.00667, "mean_absolute_difference_as_percent_of_the_mean_size": 0.8, "mean_absolute_difference_in_changes_between_members_as_percent_of_their_mean_size": 5.6}}}, {"quantity": "O 1s binding energy from the Fermi level, in eV", "methods_and_checks": ["Plane-wave PAW DFT in VASP 6.6.1, as the difference of total energies with and without a core hole, corrected on a surface for the hole's periodic images. Each functional takes the same structure, which r²SCAN+rVV10 in our DFT code relaxed, mostly from a learned potential's proposal. Each element's binding energies are tied to one measured line, so the functionals' agreement on their size shows little, and it's their changes between members that test them. The runs have a frozen core, and on our test molecules r²SCAN's 2p shifts of Al, Si, P and S were on average 6 to 7% larger than all-electron PySCF's, by up to 0.6 eV, and some metals' were off by as large a share or more. A small shift whose initial- and final-state parts nearly cancel can be off by a larger one. A member with unlike atoms of an element gives the sort that its note names. Unless the quantity names an element, that atom can be of another element from one member to the next, as the one that binds comes first. Outside metals each face has its own zero, its vacuum level, so a change of binding energy between faces includes that of their potentials, and spectra wouldn't show it as it stands. Members can differ in their site and coverage, and their own records have the known errors."], "members": [{"member": "Cr(CO)6", "note": "1s of O in C5CrO5, bonded to C, and to Si of the surface; its sort is unchecked against measurements", "r²SCAN": 533.27, "RPBE": 533.15, "PBEsol": 533.28}, {"member": "Ni(CO)4", "note": "1s of O in C3NiO3, bonded to C; its sort is unchecked against measurements", "r²SCAN": 532.83, "RPBE": 532.77, "PBEsol": 532.87}, {"member": "Mo(CO)6", "note": "", "r²SCAN": 532.79, "RPBE": 532.71, "PBEsol": 532.8}], "agreement": {"margin": 0.1, "all methods": {"on_each_member's_sign": {"agree": 3, "disagree": 0}, "on_each_pair's_order": {"agree": 2, "disagree": 0, "too_close_to_tell": 1}}, "RPBE against r²SCAN": {"on_each_member's_sign": {"agree": 3, "disagree": 0}, "on_each_pair's_order": {"agree": 2, "disagree": 0, "too_close_to_tell": 1}, "mean_difference": -0.0867, "mean_absolute_difference_as_percent_of_the_mean_size": 0.0, "mean_absolute_difference_in_changes_between_members_as_percent_of_their_mean_size": 12.5}, "PBEsol against r²SCAN": {"on_each_member's_sign": {"agree": 3, "disagree": 0}, "on_each_pair's_order": {"agree": 2, "disagree": 0, "too_close_to_tell": 1}, "mean_difference": 0.02, "mean_absolute_difference_as_percent_of_the_mean_size": 0.0, "mean_absolute_difference_in_changes_between_members_as_percent_of_their_mean_size": 6.2}}}, {"quantity": "C 1s binding energy from the Fermi level, in eV", "methods_and_checks": ["Plane-wave PAW DFT in VASP 6.6.1, as the difference of total energies with and without a core hole, corrected on a surface for the hole's periodic images. Each functional takes the same structure, which r²SCAN+rVV10 in our DFT code relaxed, mostly from a learned potential's proposal. Each element's binding energies are tied to one measured line, so the functionals' agreement on their size shows little, and it's their changes between members that test them. The runs have a frozen core, and on our test molecules r²SCAN's 2p shifts of Al, Si, P and S were on average 6 to 7% larger than all-electron PySCF's, by up to 0.6 eV, and some metals' were off by as large a share or more. A small shift whose initial- and final-state parts nearly cancel can be off by a larger one. A member with unlike atoms of an element gives the sort that its note names. Unless the quantity names an element, that atom can be of another element from one member to the next, as the one that binds comes first. Outside metals each face has its own zero, its vacuum level, so a change of binding energy between faces includes that of their potentials, and spectra wouldn't show it as it stands. Members can differ in their site and coverage, and their own records have the known errors."], "members": [{"member": "Cr(CO)6", "note": "1s of C in CO, bonded to O, and to Ni of the surface; its sort is unchecked against measurements", "r²SCAN": 286.14, "RPBE": 285.95, "PBEsol": 286.18}, {"member": "Ni(CO)4", "note": "1s of C in CO, bonded to O, and to Ni of the surface; its sort is unchecked against measurements", "r²SCAN": 286.22, "RPBE": 286.02, "PBEsol": 286.25}, {"member": "Mo(CO)6", "note": "1s of C in CO, bonded to O, and to Ni of the surface; its sort is unchecked against measurements", "r²SCAN": 286.29, "RPBE": 286.1, "PBEsol": 286.33}], "agreement": {"margin": 0.1, "all methods": {"on_each_member's_sign": {"agree": 3, "disagree": 0}, "on_each_pair's_order": {"agree": 1, "disagree": 0, "too_close_to_tell": 2}}, "RPBE against r²SCAN": {"on_each_member's_sign": {"agree": 3, "disagree": 0}, "on_each_pair's_order": {"agree": 1, "disagree": 0, "too_close_to_tell": 2}, "mean_difference": -0.193, "mean_absolute_difference_as_percent_of_the_mean_size": 0.1, "mean_absolute_difference_in_changes_between_members_as_percent_of_their_mean_size": 6.7}, "PBEsol against r²SCAN": {"on_each_member's_sign": {"agree": 3, "disagree": 0}, "on_each_pair's_order": {"agree": 1, "disagree": 0, "too_close_to_tell": 2}, "mean_difference": 0.0367, "mean_absolute_difference_as_percent_of_the_mean_size": 0.0, "mean_absolute_difference_in_changes_between_members_as_percent_of_their_mean_size": 6.7}}}, {"quantity": "shift from the substrate's own line, of a surface atom that the species has changed, in eV", "methods_and_checks": ["Plane-wave PAW DFT in VASP 6.6.1, as the difference of total energies with and without a core hole, corrected on a surface for the hole's periodic images. Each functional takes the same structure, which r²SCAN+rVV10 in our DFT code relaxed, mostly from a learned potential's proposal. Each element's binding energies are tied to one measured line, so the functionals' agreement on their size shows little, and it's their changes between members that test them. The runs have a frozen core, and on our test molecules r²SCAN's 2p shifts of Al, Si, P and S were on average 6 to 7% larger than all-electron PySCF's, by up to 0.6 eV, and some metals' were off by as large a share or more. A small shift whose initial- and final-state parts nearly cancel can be off by a larger one. A member with unlike atoms of an element gives the sort that its note names. Unless the quantity names an element, that atom can be of another element from one member to the next, as the one that binds comes first. Outside metals each face has its own zero, its vacuum level, so a change of binding energy between faces includes that of their potentials, and spectra wouldn't show it as it stands. Members can differ in their site and coverage, and their own records have the known errors."], "members": [{"member": "Cr(CO)6", "note": "2p3/2 of surface Ni bonded to 4 Si, and to C of the species; the mean of 1 at -0.42 and 1 at 0.01 in r²SCAN; its sort is unchecked against measurements", "r²SCAN": -0.2, "RPBE": -0.19, "PBEsol": -0.18}, {"member": "Ni(CO)4", "note": "2p3/2 of surface Ni bonded to 4 Si, and to C of the species; its sort is unchecked against measurements", "r²SCAN": -0.08, "RPBE": -0.06, "PBEsol": -0.06}, {"member": "Mo(CO)6", "note": "2p3/2 of surface Ni bonded to 5 Si, and to C of the species; its sort is unchecked against measurements", "r²SCAN": -0.26, "RPBE": -0.22, "PBEsol": -0.2}], "agreement": {"margin": 0.1, "all methods": {"on_each_member's_sign": {"agree": 2, "disagree": 0, "too_close_to_tell": 1}, "on_each_pair's_order": {"agree": 2, "disagree": 0, "too_close_to_tell": 1}}, "RPBE against r²SCAN": {"on_each_member's_sign": {"agree": 2, "disagree": 0, "too_close_to_tell": 1}, "on_each_pair's_order": {"agree": 2, "disagree": 0, "too_close_to_tell": 1}, "mean_difference": 0.0233, "mean_absolute_difference_as_percent_of_the_mean_size": 13.0, "mean_absolute_difference_in_changes_between_members_as_percent_of_their_mean_size": 16.7}, "PBEsol against r²SCAN": {"on_each_member's_sign": {"agree": 2, "disagree": 0, "too_close_to_tell": 1}, "on_each_pair's_order": {"agree": 2, "disagree": 0, "too_close_to_tell": 1}, "mean_difference": 0.0333, "mean_absolute_difference_as_percent_of_the_mean_size": 18.5, "mean_absolute_difference_in_changes_between_members_as_percent_of_their_mean_size": 22.2}}}]}